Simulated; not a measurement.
{"title": "SiH₂Cl₂(g) → SiH₂Cl* + Cl*, at whichever two nearby dimer atoms give the lowest path (bare Ge and bare Ge) on Si(001)-2×1, with its top three layers of Ge", "sort": "dissociative adsorption", "process": "epitaxy on Si from the vapour, or its doping, pretreatment or contamination", "equation": "SiH₂Cl₂(g) → SiH₂Cl* + Cl*", "surface": "Si(001)-2×1, with its top three layers of Ge: rows of dimers, eight to a cell. It is clean. The site is whichever two nearby dimer atoms give the lowest path (Ge and Ge), which are bare. In the equation, * marks a group on the surface.", "molecules": ["dichlorosilane"], "series": [{"series": "dissociative adsorption, as the top layers change (reaction: SiH₂Cl₂(g) → SiH₂Cl* + Cl*; crystal: Si; face: (001)-2×1; cover of the other sites: none; site: whichever two nearby dimer atoms give the lowest path)", "what_changes": "the top layers", "here": "with its top three layers of Ge, at whichever two nearby dimer atoms give the lowest path (bare Ge and bare Ge)"}, {"series": "dissociative adsorption, as the reaction changes (crystal: Si; face: (001)-2×1; cover of the other sites: none; top layers: with its top three layers of Ge; at whichever two nearby dimer atoms give the lowest path (bare Ge and bare Ge))", "what_changes": "the reaction", "here": "SiH₂Cl₂(g) → SiH₂Cl* + Cl*"}], "method": {"slab": "The slab has 7 atomic layers, and was built at the bulk's r²SCAN+rVV10 lattice constants. Its lowest two layers are held, as is the underside's ending of H. The top's reconstruction and cover were chosen, and weren't tested against others. For this record DFT relaxed all but the 64 held atoms of the slab's 144 (Ge₄₈Si₆₄H₃₂), in a periodic cell of 15.37 by 15.37 Å at 90° (2.36 nm²) that is 27.5 Å high.", "dft": "Plane-wave PAW DFT in our DFT code, with a cutoff of 510 eV (around which the plane waves fade out), the single k-point (0.25, 0.25), Gaussian smearing of 0.02 eV and a dipole correction. Each gas is one molecule in a box, at the same cutoff. Structures were converged on r²SCAN+rVV10's own forces, to 0.03 eV/Å unless a doubt says otherwise, by our optimiser, in which a learned potential only chooses the next point. Each energy is then a single point with a search for lower electronic states, magnetic ones included. The values in HSE06-D3(BJ), rev-vdW-DF2 and RPBE are such single points on r²SCAN+rVV10's structures, and not those methods' own minima or saddles. RPBE has no dispersion term, so can put a state that dispersion binds, as it does a large adsorbed molecule, far too high.", "search": "Paths were searched with the potential PET-MAD (PET-MAD-S 1.6, learned from r²SCAN without spin), with D3(BJ) added. From 10 choices of reacting atoms it relaxed 80 poses with the bonds half made, tried to climb from 16 of them to saddles, and drove the bonds from 10 other starts, and found 7 paths, repeats included. The choices were of these sorts: the two halves go to the two atoms of one dimer; the two halves go to neighbouring atoms of two dimers in one row; the two halves go to facing atoms of two dimer rows; the two halves go to opposite ends of two neighbouring dimers. 4 of the lowest paths were then tried in DFT. The record gives one that runs downhill from the gas if there is one, and otherwise the lowest, preferring those without side reactions. A lower path, or another reaction altogether, may exist. Any barrier between the gas and the path's start wasn't searched for in DFT. For the product, DFT also began from a like step's form, with this step's elements put in and relaxed on a learned potential.", "zero_point_terms": "They are harmonic, from the vibrations of 13 atoms at and around the reacting bonds, with all the others held. Each is for r²SCAN+rVV10's own states, and needn't suit a method whose value is between others.", "warnings": "The optimiser's points go through the program's interface for dynamics, which can warn of a trajectory's energy whenever the search jumps to an unrelated structure. A real change of electronic state at a given structure shows against its single point, and is then listed as a doubt."}, "known_errors": ["This sort of step missed our check against measurements. Against 3 measured activation energies of hydrides' and HCl's sticking on Si(001) and Ge(001), with zero-point terms added and the lowest of our mechanisms for each, r²SCAN+rVV10 was off by 0.33 eV on average (98% of their mean size), and too low in each. On the same structures the error was 0.26 eV (77%) in HSE06-D3(BJ), 0.21 eV (62%) in rev-vdW-DF2, 0.19 eV (57%) in RPBE. An apparent activation energy of sticking is only a rough measure of the saddle's energy from the gas.", "In 94 random steps of this kind, a second search with two to four times the tries found a path more than 0.1 eV lower, or one with no barrier, in 6, where barriers averaged 1.0 eV. Six slower ones hadn't ended, and neither search can find a mechanism that wasn't among its routes.", "On our structures, mostly of non-metals, VASP's single points repeated 133 of r²SCAN+rVV10's barriers to 0.008 eV on average (1% of their mean size), and 159 reaction energies to 0.012 eV (1%). A finer k-mesh moved such values by under 0.01 eV on average (under 1%), and by 0.17 eV at most.", "Energies are electronic ones, extrapolated to no smearing, with no zero-point, thermal or entropy terms and no spin–orbit coupling. They hold for this slab and coverage, and the slab's size wasn't varied for this case."], "reacting_bonds": {"site_and_mechanism": "the two halves go to facing atoms of two dimer rows", "bonds_to_form": ["Si145–Ge11", "Cl146–Ge10"], "bonds_to_break": ["Si145–Cl146"]}, "outcome": "No barrier was found along this path. DFT followed it downhill to the reacted state. It starts 0.25 eV below the reactants apart, with the gas's nearest atom 3.3 Å from one of the surface's. The gas can also stay whole, as the adsorbed complex, and the barrier from that is unknown.", "values": [{"quantity": "barrier from the path's start to its end", "definition": "No saddle was found, in r²SCAN+rVV10. The other methods didn't test that.", "eV": {"r²SCAN+rVV10": 0.0}}, {"quantity": "adsorption energy", "definition": "The energy of the adsorbed complex less that of the reactants apart. It's negative where the gas binds, before it reacts. Only places near the reacting sites were searched.", "eV": {"r²SCAN+rVV10": -0.46, "HSE06-D3(BJ)": -0.62, "rev-vdW-DF2": -0.41, "RPBE": 0.19}, "agreement": "The slab's 3 methods with dispersion agree on the sign, and span 0.21 eV, or 46% of r²SCAN+rVV10's value. RPBE, without dispersion, has the opposite sign to r²SCAN+rVV10.", "zero_point_term_to_add_eV": {"r²SCAN+rVV10": 0.01}}, {"quantity": "reaction energy", "definition": "The energy of the path's end less that of the reactants apart. It's negative where the step releases energy. The product is the minimum in which this path ends, and may not be the lowest.", "eV": {"r²SCAN+rVV10": -1.13, "HSE06-D3(BJ)": -1.27, "rev-vdW-DF2": -0.9, "RPBE": -0.28}, "agreement": "The slab's 3 methods with dispersion agree on the sign, and span 0.37 eV, or 33% of r²SCAN+rVV10's value. RPBE, without dispersion, has the same sign as r²SCAN+rVV10.", "zero_point_term_to_add_eV": {"r²SCAN+rVV10": 0.01}}, {"quantity": "reaction energy to the lowest product found", "definition": "The same equation's energy, to the lowest product found, which DFT relaxed from a form that this or a like step had reached. This case's series take this value. Its route or site, before it relaxed: the two halves go to the two atoms of one dimer. In it Ge11 is bonded to Si145, Ge27, Ge23 and Ge12; Ge12 is bonded to Cl146, Ge24, Ge28 and Ge11; Si145 is bonded to H148, H149, Cl147 and Ge11; Cl146 is bonded to Ge12.", "eV": {"r²SCAN+rVV10": -1.52, "HSE06-D3(BJ)": -1.71, "rev-vdW-DF2": -1.24, "RPBE": -0.6}, "agreement": "The slab's 3 methods with dispersion agree on the sign, and span 0.47 eV, or 31% of r²SCAN+rVV10's value. RPBE, without dispersion, has the same sign as r²SCAN+rVV10."}], "states": {"about": "All of these are r²SCAN+rVV10's, unless a key names another method. An atom's number is its place in the cell, and a bonded neighbour is any atom within about 1.3 times the sum of the covalent radii, which at a saddle can be a mere contact. Energies count from the surface before the step, with any arriving gas far away. Stiff vibrations are the harmonic ones above 1300 cm⁻¹, of the atoms around the reacting bonds alone. Bader's charges are left out where their basins were doubtful, and on a slab with covalent bonds between like atoms, where their signs can mislead. Löwdin's are on another scale, and are too positive by the electrons that their orbitals miss, as their mean shows. A slab's gap and edges are those of the whole thin slab at its k-points, surface states and underside included, so they aren't the material's own. Those points omit Γ, so they can overstate even the slab's gap, and serve only to compare states. Where a molecule has no bound empty level, its LUMO is a state of its box. The dipole is the whole cell's, and is positive where its positive end is on top.", "in_order": [{"state": "the surface before the step", "is": "a minimum", "bonded_neighbours_Å": {"Ge10": "Ge22 2.40, Ge26 2.40, Ge9 2.51", "Ge11": "Ge23 2.49, Ge27 2.49, Ge12 2.51"}, "loewdin_charges_e": {"Ge10": 0.22, "Ge11": -0.09, "mean of all atoms": 0.04}, "gap_eV": {"r²SCAN+rVV10": 0.83, "HSE06-D3(BJ)": 1.22}, "band_edges_from_the_vacuum_eV": {"r²SCAN+rVV10": {"highest_filled": -5.01, "lowest_empty": -4.18}, "HSE06-D3(BJ)": {"highest_filled": -5.13, "lowest_empty": -3.91}}, "dipole_e_Å": -0.07}, {"state": "the arriving gas", "is": "a molecule of SiH₂Cl₂", "lengths_Å": {"Si145–Cl146": 2.04}, "stiff_vibrations_per_cm": [2268, 2280], "bonded_neighbours_Å": {"Si145": "H148 1.47, H149 1.47, Cl146 2.04, Cl147 2.04", "Cl146": "Si145 2.04"}, "loewdin_charges_e": {"Si145": 0.97, "Cl146": -0.24, "mean of all atoms": 0.07}, "homo_lumo_gap_eV": {"r²SCAN+rVV10": 7.38, "HSE06-D3(BJ)": 8.03}}, {"state": "the adsorbed complex", "is": "a minimum off the path, the lowest that was found with the gas whole, which may lie at another site", "energy_eV": -0.46, "lengths_Å": {"Si145–Cl146": 2.07, "Cl146–Ge15": 2.97, "Si145–Ge14": 3.74}, "stiff_vibrations_per_cm": [2259, 2293], "bonded_neighbours_Å": {"Ge14": "Ge30 2.49, Ge26 2.49, Ge13 2.51", "Ge15": "Ge27 2.41, Ge31 2.41, Ge16 2.53", "Si145": "H148 1.47, H149 1.47, Cl147 2.04, Cl146 2.07", "Cl146": "Si145 2.07"}, "loewdin_charges_e": {"Ge14": -0.13, "Ge15": 0.21, "Si145": 0.92, "Cl146": -0.18, "mean of all atoms": 0.04}, "gap_eV": {"r²SCAN+rVV10": 0.84, "HSE06-D3(BJ)": 1.22}, "dipole_e_Å": 0.02}, {"state": "the path's start", "is": "no minimum, but the point from which DFT's free relaxation began, as the potential's search placed it", "energy_eV": -0.25, "lengths_Å": {"Si145–Ge11": 4.03, "Cl146–Ge10": 4.02, "Si145–Cl146": 2.05}}, {"state": "the path's end", "is": "a minimum", "energy_eV": -1.13, "lengths_Å": {"Si145–Ge11": 2.37, "Cl146–Ge10": 2.24, "Si145–Cl146": 3.73}, "stiff_vibrations_per_cm": [2232, 2255], "bonded_neighbours_Å": {"Ge10": "Cl146 2.24, Ge22 2.42, Ge26 2.42, Ge9 2.59", "Ge11": "Si145 2.37, Ge27 2.41, Ge23 2.41, Ge12 2.48", "Si145": "H148 1.48, H149 1.48, Cl147 2.08, Ge11 2.37", "Cl146": "Ge10 2.24"}, "loewdin_charges_e": {"Ge10": 0.28, "Ge11": -0.03, "Si145": 0.68, "Cl146": -0.31, "mean of all atoms": 0.04}, "gap_eV": {"r²SCAN+rVV10": 0.61, "HSE06-D3(BJ)": 0.98}, "dipole_e_Å": -0.27}]}, "structures": {"about": "Positions in Å of the reacting groups and the atoms that hold them, with the vacuum along +z. The slab is periodic in its plane, so two bonded atoms may be printed a cell apart. The minima and saddles are r²SCAN+rVV10's.", "the path's start": "Ge9 0.49 7.69 15.65; Ge10 2.86 7.69 14.81; Ge11 8.22 7.69 15.63; Ge12 10.57 7.69 14.76; Ge22 3.79 5.64 13.97; Ge23 7.75 5.90 13.96; Ge26 3.79 9.75 13.97; Ge27 7.75 9.47 13.95; Si145 5.49 7.46 18.59; Cl146 3.52 8.02 18.76; Cl147 6.02 6.26 20.15; H148 5.63 6.70 17.34; H149 6.32 8.68 18.64", "the path's end": "Ge9 0.58 7.69 15.72; Ge10 3.10 7.69 15.13; Ge11 8.32 7.69 15.16; Ge12 10.77 7.70 14.74; Ge22 3.74 5.67 13.95; Ge23 7.69 5.76 13.86; Ge26 3.74 9.71 13.96; Ge27 7.69 9.62 13.87; Si145 8.05 7.64 17.51; Cl146 4.35 7.68 16.99; Cl147 10.00 7.55 18.23; H148 7.35 6.42 17.97; H149 7.42 8.87 18.05"}, "run_times": ["relaxations with the learned potential PET-MAD and D3(BJ) (144 atoms): 39 s on 8 vCPUs (AMD EPYC).", "r²SCAN+rVV10 relaxation in our DFT code, with the learned potential PET-MAD choosing the steps, 14 runs (144 to 151 atoms): 80 to 1,343 s each on 16 vCPUs (AMD EPYC, AMD EPYC 9755, Intel Xeon).", "r²SCAN+rVV10 single point in our DFT code, with a search for lower electronic states, 13 runs (144 to 149 atoms): 161 to 652 s each on 16 vCPUs (AMD EPYC, AMD EPYC 9755, Intel Xeon, Intel Xeon 6975P-C).", "search for the step's paths with the learned potential PET-MAD and D3(BJ) (149 atoms): 1,626 s on 16 vCPUs (AMD EPYC).", "r²SCAN+rVV10 relaxation of a molecule in our DFT code, with the learned potential PET-MAD choosing the steps (5 atoms): 17 s on 8 vCPUs (AMD EPYC).", "r²SCAN+rVV10 single point of a molecule in our DFT code, with a search for lower electronic states (5 atoms): 21 s on 8 vCPUs (AMD EPYC).", "r²SCAN+rVV10 search for saddles and their ends in our DFT code, with the learned potential PET-MAD choosing the steps (149 atoms): 1,678 s on 16 vCPUs (AMD EPYC).", "rev-vdW-DF2 single point in our DFT code, with a search for lower electronic states, 2 runs (144 to 149 atoms): 107 to 243 s each on 16 vCPUs (AMD EPYC, AMD EPYC 9755).", "RPBE single point in our DFT code, with a search for lower electronic states, 2 runs (144 to 149 atoms): 121 to 226 s each on 16 vCPUs (AMD EPYC 9755, Intel Xeon).", "HSE06-D3(BJ) single point in our DFT code, with a search for lower electronic states (149 atoms): 28 s on one H100.", "rev-vdW-DF2 single point of a molecule in our DFT code, with a search for lower electronic states (5 atoms): 11 s on 8 vCPUs (AMD EPYC).", "RPBE single point of a molecule in our DFT code, with a search for lower electronic states (5 atoms): 7 s on 8 vCPUs (AMD EPYC).", "HSE06-D3(BJ) single point of a molecule in our DFT code, with a search for lower electronic states (5 atoms): 16 s on 8 vCPUs (AMD EPYC).", "HSE06-D3(BJ) single point in our DFT code, with a search for lower electronic states (144 atoms): 1,193 s on 16 vCPUs (Intel Xeon).", "rev-vdW-DF2 single points on 2 structures in our DFT code, with a search for lower electronic states (149 atoms): 769 s on 16 vCPUs (Intel Xeon).", "RPBE single points on 2 structures in our DFT code, with a search for lower electronic states (149 atoms): 455 s on 16 vCPUs (Intel Xeon).", "HSE06-D3(BJ) single points on 2 structures in our DFT code, with a search for lower electronic states (149 atoms): 6,588 s on 16 vCPUs (Intel Xeon).", "r²SCAN+rVV10 force constants by finite differences in our DFT code, 3 runs (144 to 149 atoms): 868 to 2,372 s each on 16 vCPUs (AMD EPYC, Intel Xeon 6975P-C).", "r²SCAN+rVV10 force constants by finite differences in our DFT code (5 atoms): 58 s on 8 vCPUs (AMD EPYC).", "search for the lowest product with the learned potential PET-MAD and D3(BJ) (149 atoms): 562 s on 16 vCPUs (AMD EPYC)."]}